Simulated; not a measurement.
{"formula": "La3GaSb", "space_group": "P2_1/m", "property": "magnetic moments under pressure", "method": {"name": "r²SCAN+rVV10, from cells of slightly less and more volume with the shape and atoms relaxed, at 0 K", "program": "dft", "known_error": "In our tests of r²SCAN on three strongly magnetic metals, the net moment's fall with pressure was within 12% of the measured one in two of them, but three times too small in YFe₂, and in 29 crystals whose d ln m/d ln V was 1 or more, another meta-GGA found no magnetic order in half, and typically differed by a factor of two in the rest."}, "notes": ["The values leave out spin–orbit coupling.", "The remaining notes are on the crystal's structure and ground state.", "r²SCAN+rVV10 can give a metal moments that are too large, or that the real one lacks, and can choose the wrong order."], "values": {"log_moment_slope_with_log_volume": 1.6, "hydrostatic_bulk_modulus_GPa": 48.0}, "structure": {"cell": {"a": 8.528, "b": 4.297, "c": 8.992, "beta": 104.55}, "sites": [["La", "2e", 0.1044, 0.25, 0.239], ["La", "2e", 0.297, 0.25, 0.9414], ["La", "2e", 0.6656, 0.25, 0.4138], ["Ga", "2e", 0.0542, 0.25, 0.5868], ["Sb", "2e", 0.6033, 0.25, 0.7716]], "relaxed_in": "r²SCAN+rVV10", "starting_structure": "a calculated one from the Alexandria database"}, "ground_state": {"method": "r²SCAN+rVV10", "program": "dft", "energy_above_hull_meV_per_atom": 25, "magnetic_order": "ferromagnetic"}, "notes_on_the_results": {"notes": ["With 2% less and more volume (steps of 0.02 in ln V), and the shape and atoms relaxed, in the same magnetic order, the pressure changes by +1.00 and −0.93 GPa, which is a bulk modulus of 48.0 GPa. Each 1% of volume changes a by 0.31%, b by 0.31% and c by 0.43%, and the angles too.", "The integral of the spin density's size, which is 0.38 μB per atom, changes by −3.25% when squeezed and by +3.14% when stretched, so d ln m/d ln V is 1.60. The net moment changes by −0.014 and +0.017 μB per formula unit."]}, "run_times": {"this_property": ["r²SCAN+rVV10 relaxation in a fixed cell, 7 runs (10 atoms, 294 k-points, spin-polarised): from 41 s (1 step) to 3.4 min (4 steps) on 16 vCPUs, summing to 11 min."]}}